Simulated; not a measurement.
{"material": "amorphous SiO₂/largely crystalline HfO₂ with an oxide layer of 50% Hg and 50% Sn", "family": "dipole layers between amorphous silica and largely crystalline hafnia", "design": {"dopant": "Hg", "codopant": "Sn", "share": 50}, "added_cations_1e14_per_cm2": {"Hg": 3.63, "Sn": 3.63}, "method": "Learned potentials made this structure. NEP89 quenched the two films, and PET-MAD relaxed them, and then, with every mass set to 25 u, melted the middle of the stack at 5000 K, held it at 3200 K for 4.5 ps, cooled it to 1400 K in 9 ps and then to 100 K, and relaxed it. r²SCAN at 500 eV (PAW, Γ point, dipole correction) then relaxed it for up to 12 steps, towards 0.12 eV/Å. Atoms tagged 0 stayed where the potentials put them, and those tagged 2 moved as one body. The undoped stacks' and crystalline oxides' values were calculated beforehand in the DFT code, with the same PAW files. A threshold shift is the vacuum step of a blank, which is the same stack with a layer of HfO₂, less this stack's.", "check_against_measurements": "This method missed its check: for six elements, differences between mean shifts were 0.32 V off, where 0.25 was allowed and predicting no change gives 0.44. That supports a large change's direction, and not its size. The other quantities are unchecked. No measured shift was compared for Hg. No measured shift was compared for Sn.", "limits": "There is no silicon channel, gate metal or fixed charge, and the layer was put at the interface by hand. The potentials have no explicit long-range electrostatics. PET-MAD's energies favour large dipoles more than r²SCAN's do, so it probably exaggerates differences between layers. The slab's free faces can set its gap. The melt's height is fixed by an assumed volume for each oxide, which the added thickness mostly repeats.", "note": "This is one small glass. Its step scatters from glass to glass by 0.6 to 1.2 V, depending on the layer, so only the mean of many is a prediction. A state's shares are as the DFT code divides it among the atoms, and another division would give other shares.", "zero_of_the_shifts": "The blank only adds HfO₂ to HfO₂, which should shift nothing, yet its vacuum step lies 0.26 ± 0.05 V from that of the stack with no layer, for an unknown cause. So the zero of these shifts is unsure by about that much, and those from the blank were mostly more negative than the measured ones.", "threshold_shift_of_all_cells_V": {"mean": -0.387, "standard_error": 0.074, "cells": 104, "mean_from_the_stack_with_no_layer": -0.126}, "r2SCAN": {"vacuum_step_hafnia_less_silica_eV": -0.135, "slab_gap_eV": 0.292, "highest_filled_state_shares": {"Si": 0.0, "O": 0.95, "Hf": 0.05, "Sn": 0.0, "Hg": 0.0}, "lowest_empty_state_shares": {"Si": 0.02, "O": 0.5, "Hf": 0.01, "Sn": 0.01, "Hg": 0.46}, "threshold_shift_V": -0.716, "largest_force_left_eV_per_angstrom": 1.017, "dopants": {"Hg": {"effective_coordination_number": 2.81, "oxygen_bond_angstrom": 2.181, "share_of_its_oxygens_on_Si": 0.58, "share_of_its_oxygens_on_Hf": 0.33}, "Sn": {"effective_coordination_number": 5.02, "oxygen_bond_angstrom": 2.023, "share_of_its_oxygens_on_Si": 0.42, "share_of_its_oxygens_on_Hf": 0.53}}, "Si_O_Si_bridges": 41, "oxygens_on_one_Si": 14, "O_O_bonds": 0}, "structure_from_the_learned_potentials": {"cell_angstrom": [10.5, 10.5, 29.0], "elements": "Si O Si O O O O O O Si O O O O Si Si O Si O Si O O O O Si O Si Si O O Si O O Si Si Si O O O Si O Si O O O Si Si Si Si O O O O O O O O O O O Si Si O O Si O O Si O O O O O O O Hf Hf O O Hf O O O Hf O O Hf O Hf O O Hf O Hf O O Hf Hf O O Hf O O Hf O O O O Hf Hf Hf O O O O O Hf O Hf O O O O O O O O Hf Hf O O O Hf Hf Hf O O O O O O Hf Hf O O Sn Sn Sn O O O O O O O O O Hg Sn Hg Hg O Hg O", "tags": "00010100001101010001111001111001111101100101001000011001000111011110001111212111112121212121211111221211212122221112212222211211122122121222122211111111111111111111", "positions_angstrom": [[9.522, 5.212, 6.324], [1.116, 10.161, 7.535], [8.882, 2.516, 6.318], [2.35, 9.588, 11.462], [2.77, 6.05, 5.492], [8.18, 2.072, 12.701], [8.828, 3.955, 5.541], [6.67, 3.954, 8.89], [2.35, 8.626, 5.61], [1.227, 9.735, 5.945], [2.349, 0.042, 17.958], [9.531, 5.558, 12.412], [7.623, 1.512, 6.05], [4.137, 8.175, 10.037], [9.323, 7.994, 6.264], [3.346, 4.378, 9.079], [2.025, 3.406, 5.229], [4.542, 7.228, 8.775], [2.175, 1.933, 7.28], [3.02, 0.507, 11.06], [8.816, 1.585, 10.117], [0.741, 1.809, 9.413], [2.266, 1.849, 11.498], [5.944, 7.46, 7.956], [6.15, 8.318, 6.576], [4.391, 0.549, 11.962], [0.739, 10.494, 17.554], [10.431, 8.077, 9.282], [2.941, 0.458, 9.395], [8.635, 5.38, 7.692], [1.447, 2.0, 5.823], [7.477, 10.354, 10.858], [6.312, 2.217, 10.795], [7.14, 9.371, 14.541], [8.926, 5.847, 10.958], [1.213, 2.785, 10.685], [1.71, 0.561, 5.102], [4.27, 3.094, 9.398], [5.768, 9.678, 13.689], [3.375, 7.465, 6.06], [9.518, 6.581, 5.482], [7.676, 1.514, 11.311], [7.717, 8.217, 6.156], [4.245, 5.717, 9.381], [3.365, 7.484, 7.686], [2.111, 4.739, 6.206], [2.608, 8.174, 10.714], [8.258, 4.146, 8.667], [6.875, 0.624, 7.217], [3.033, 4.495, 7.501], [9.944, 7.774, 7.77], [5.03, 1.533, 14.549], [0.149, 3.209, 11.76], [5.924, 9.937, 6.669], [8.842, 2.826, 7.915], [9.789, 9.502, 9.778], [4.935, 7.755, 5.605], [0.576, 4.932, 6.704], [10.242, 9.147, 5.576], [1.519, 8.108, 9.493], [8.595, 0.054, 9.61], [5.806, 2.674, 9.336], [5.98, 1.523, 8.209], [9.885, 6.932, 10.243], [4.55, 0.279, 13.567], [8.9, 4.463, 10.098], [7.216, 7.777, 14.886], [1.67, 0.915, 8.432], [10.326, 1.927, 5.946], [8.086, 10.448, 8.062], [2.02, 4.092, 9.996], [2.348, 7.017, 11.778], [6.206, 7.05, 17.535], [7.704, 4.598, 14.007], [1.371, 4.644, 23.893], [4.468, 3.564, 15.097], [8.376, 6.089, 22.363], [1.748, 6.018, 20.235], [1.395, 8.679, 20.033], [3.195, 7.941, 19.898], [2.638, 3.072, 15.572], [1.352, 1.123, 20.249], [6.619, 2.253, 21.887], [10.056, 1.686, 19.569], [1.364, 2.2, 23.831], [6.937, 4.852, 18.879], [3.119, 3.496, 23.47], [6.718, 1.318, 18.279], [6.621, 3.503, 23.474], [4.29, 1.86, 17.664], [4.874, 9.894, 23.89], [2.686, 4.929, 18.866], [10.118, 7.496, 21.872], [6.578, 10.428, 19.711], [8.368, 0.88, 20.294], [3.098, 6.976, 18.172], [3.169, 1.725, 19.37], [6.467, 7.131, 19.562], [6.624, 10.223, 22.077], [8.376, 9.901, 23.888], [5.627, 3.455, 18.3], [3.124, 4.967, 22.078], [3.138, 10.294, 14.184], [7.245, 5.83, 15.358], [10.12, 10.222, 22.066], [5.233, 5.58, 15.204], [3.118, 2.246, 21.882], [4.123, 3.561, 19.658], [4.874, 0.837, 22.368], [10.124, 8.75, 23.456], [1.371, 0.834, 22.355], [10.112, 2.25, 21.876], [4.249, 4.748, 17.374], [3.111, 7.657, 15.572], [8.407, 6.433, 20.239], [8.372, 2.208, 23.839], [4.874, 6.085, 22.366], [1.87, 3.107, 18.537], [3.125, 8.748, 23.46], [6.634, 7.501, 21.881], [3.127, 7.494, 21.877], [3.126, 10.219, 22.069], [4.868, 4.646, 23.898], [9.667, 3.512, 19.014], [5.15, 8.809, 19.627], [1.373, 7.453, 23.825], [1.26, 5.092, 17.233], [0.961, 3.251, 16.484], [9.935, 8.242, 19.785], [8.383, 7.457, 23.838], [6.623, 4.974, 22.084], [8.608, 5.355, 16.665], [8.372, 0.841, 22.361], [1.373, 6.08, 22.359], [8.945, 5.27, 18.589], [4.866, 2.203, 23.844], [6.126, 3.077, 16.309], [4.879, 7.454, 23.836], [8.373, 4.651, 23.895], [10.122, 4.967, 22.074], [4.731, 6.319, 20.249], [6.629, 8.751, 23.466], [10.119, 3.497, 23.466], [1.374, 9.894, 23.881], [0.897, 9.669, 16.158], [4.451, 6.73, 16.698], [5.818, 0.973, 16.483], [9.325, 3.698, 13.207], [0.166, 1.526, 17.399], [4.816, 9.73, 16.617], [10.146, 10.053, 18.673], [10.06, 7.003, 18.342], [4.266, 3.915, 13.205], [7.358, 10.434, 15.716], [4.82, 0.834, 20.275], [7.808, 8.811, 19.547], [7.408, 6.475, 10.934], [7.644, 8.178, 11.961], [2.941, 9.6, 16.023], [0.654, 6.647, 15.961], [9.989, 8.226, 14.349], [10.355, 3.482, 14.875], [3.346, 5.472, 12.479], [8.402, 9.494, 13.438]]}, "structure_after_r2SCAN": {"cell_angstrom": [10.5, 10.5, 29.0], "elements": "Si O Si O O O O O O Si O O O O Si Si O Si O Si O O O O Si O Si Si O O Si O O Si Si Si O O O Si O Si O O O Si Si Si Si O O O O O O O O O O O Si Si O O Si O O Si O O O O O O O Hf Hf O O Hf O O O Hf O O Hf O Hf O O Hf O Hf O O Hf Hf O O Hf O O Hf O O O O Hf Hf Hf O O O O O Hf O Hf O O O O O O O O Hf Hf O O O Hf Hf Hf O O O O O O Hf Hf O O Sn Sn Sn O O O O O O O O O Hg Sn Hg Hg O Hg O", "tags": "00010100001101010001111001111001111101100101001000011001000111011110001111212111112121212121211111221211212122221112212222211211122122121222122211111111111111111111", "positions_angstrom": [[9.522, 5.212, 6.324], [1.116, 10.161, 7.535], [8.882, 2.516, 6.318], [2.188, 9.54, 11.321], [2.77, 6.05, 5.492], [8.173, 1.85, 12.693], [8.828, 3.955, 5.541], [6.67, 3.954, 8.89], [2.35, 8.626, 5.61], [1.227, 9.735, 5.945], [2.218, -0.775, 17.434], [9.718, 5.532, 12.411], [7.623, 1.512, 6.05], [4.108, 8.148, 10.054], [9.323, 7.994, 6.264], [3.351, 4.372, 9.073], [2.025, 3.406, 5.229], [4.542, 7.228, 8.775], [2.175, 1.933, 7.28], [3.01, 0.388, 10.946], [8.803, 1.547, 10.121], [0.746, 1.783, 9.428], [2.352, 1.766, 11.446], [5.944, 7.46, 7.956], [6.15, 8.318, 6.576], [4.453, 0.222, 11.701], [0.594, 9.74, 17.059], [10.395, 8.039, 9.296], [2.967, 0.416, 9.304], [8.635, 5.38, 7.692], [1.447, 2.0, 5.823], [7.45, 10.284, 10.759], [6.304, 2.188, 10.785], [7.34, 8.985, 14.238], [8.882, 5.826, 11.015], [1.275, 2.731, 10.692], [1.71, 0.561, 5.102], [4.272, 3.09, 9.379], [5.964, 9.304, 13.298], [3.375, 7.465, 6.06], [9.518, 6.581, 5.482], [7.638, 1.438, 11.281], [7.717, 8.217, 6.156], [4.242, 5.717, 9.378], [3.365, 7.484, 7.686], [2.111, 4.739, 6.206], [2.568, 8.079, 10.737], [8.258, 4.146, 8.667], [6.875, 0.624, 7.217], [3.033, 4.495, 7.501], [9.944, 7.774, 7.77], [4.982, 1.052, 14.26], [0.18, 3.119, 11.751], [5.924, 9.937, 6.669], [8.842, 2.826, 7.915], [9.87, 9.521, 9.741], [4.935, 7.755, 5.605], [0.576, 4.932, 6.704], [10.242, 9.147, 5.576], [1.46, 7.86, 9.544], [8.656, 0.04, 9.572], [5.803, 2.672, 9.329], [5.98, 1.523, 8.209], [9.657, 7.03, 10.274], [4.639, -0.191, 13.264], [8.918, 4.466, 10.114], [7.331, 7.411, 14.647], [1.67, 0.915, 8.432], [10.326, 1.927, 5.946], [8.086, 10.448, 8.062], [2.035, 4.064, 10.008], [2.4, 7.017, 11.911], [6.112, 6.43, 17.138], [7.647, 4.458, 13.621], [1.25, 3.869, 23.482], [4.341, 3.051, 14.864], [8.256, 5.314, 21.952], [1.574, 5.324, 19.86], [1.268, 8.025, 19.648], [3.072, 7.333, 19.563], [2.534, 2.438, 15.286], [1.253, 0.363, 19.813], [6.499, 1.478, 21.476], [9.965, 0.948, 19.154], [1.244, 1.425, 23.42], [6.873, 4.238, 18.467], [2.999, 2.721, 23.059], [6.62, 0.73, 17.992], [6.5, 2.728, 23.063], [4.186, 1.211, 17.305], [4.754, 9.12, 23.479], [2.658, 4.281, 18.626], [9.997, 6.721, 21.461], [6.474, 9.723, 19.35], [8.3, 0.108, 19.881], [2.929, 6.371, 17.814], [3.088, 1.068, 19.054], [6.368, 6.403, 19.202], [6.504, 9.448, 21.666], [8.256, 9.126, 23.477], [5.6, 2.782, 18.009], [3.004, 4.192, 21.667], [3.259, 9.664, 13.787], [7.142, 5.51, 15.144], [10.0, 9.447, 21.655], [5.16, 5.112, 14.884], [2.998, 1.471, 21.471], [4.083, 2.855, 19.337], [4.754, 0.062, 21.957], [10.003, 7.975, 23.045], [1.251, 0.059, 21.944], [9.992, 1.475, 21.465], [4.129, 4.099, 17.007], [2.957, 7.054, 15.24], [8.341, 5.723, 19.834], [8.252, 1.433, 23.428], [4.754, 5.31, 21.955], [1.776, 2.465, 18.306], [3.005, 7.973, 23.049], [6.514, 6.726, 21.47], [3.007, 6.719, 21.466], [3.005, 9.444, 21.658], [4.748, 3.872, 23.487], [9.554, 2.748, 18.457], [5.053, 8.076, 19.261], [1.253, 6.678, 23.414], [1.182, 4.46, 17.012], [0.906, 2.634, 16.278], [9.814, 7.6, 19.486], [8.263, 6.682, 23.427], [6.502, 4.199, 21.673], [8.551, 4.908, 16.331], [8.251, 0.066, 21.95], [1.252, 5.306, 21.948], [8.905, 4.58, 18.206], [4.746, 1.428, 23.432], [6.059, 2.527, 16.014], [4.758, 6.679, 23.425], [8.253, 3.876, 23.484], [10.002, 4.193, 21.663], [4.564, 5.557, 19.776], [6.508, 7.976, 23.055], [9.999, 2.722, 23.055], [1.254, 9.12, 23.47], [0.75, 8.86, 15.635], [4.315, 6.084, 16.419], [5.771, 0.426, 16.167], [9.297, 3.482, 13.155], [0.144, 0.797, 16.945], [4.835, 9.128, 16.184], [10.026, 9.328, 18.203], [9.984, 6.39, 18.004], [4.013, 3.61, 13.029], [7.392, 10.068, 15.406], [4.687, 0.067, 19.866], [7.684, 8.086, 19.159], [7.311, 6.235, 11.138], [7.13, 8.278, 11.326], [2.953, 9.026, 15.619], [0.798, 6.407, 16.176], [10.01, 7.486, 13.691], [10.242, 3.078, 14.78], [3.298, 5.347, 12.487], [8.614, 9.074, 13.198]]}, "run_times": ["melt and quench of 2 cells with the learned potential PET-MAD, 64 runs (164 atoms): 2,399 to 5,592 s each on 4 vCPUs (AMD EPYC, Intel Xeon).", "r²SCAN relaxation, 123 runs (164 atoms): 128 to 1,615 s each on 16 vCPUs (AMD EPYC, Intel Xeon).", "HSE06 single point, 4 runs (164 atoms): 412 to 1,012 s each on 16 vCPUs (AMD EPYC, Intel Xeon)."]}